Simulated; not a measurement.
{"property": "formation energy and charge levels of a defect in a 2D semiconductor or insulator", "host": "monolayer GeSe (puckered)", "formula": "GeSe", "defect": "Te on a site of Se", "symbol": "Te_Se", "series": ["Atoms on a site of Se, in monolayer GeSe, with what is put in changing", "Monolayers with Te on the site of an anion, with the host changing"], "method": "Plane-wave PAW DFT in our DFT code, on a free-standing monolayer that repeats only in its plane, with no symmetry and no vibrations. r²SCAN+rVV10 made 75 rough relaxations in a cell of 48 sites at one k-point, from different sites, remade bonds, random moves and net spins, and from the lowest neutral shapes among 120 relaxations in a learned potential. The search had no starts from the learned potential PET-MAD. In 3,051 other cases its starts gave a neutral form over 0.1 eV (4% of a typical gap) below the other first starts' in 1.0%, and such a form of another defect in 2.4%. That test covered only neutral states. r²SCAN+rVV10 relaxed the lowest few at each charge in the main cell of 100 sites at Γ, and HSE06, which has no dispersion here, relaxed the lowest few of those, and each charge's shape at the next. r²SCAN+rVV10 also tried HSE06's lowest. rev-vdW-DF2 relaxed only r²SCAN+rVV10's lowest, or failing that HSE06's. Each of these three functionals has its own lattice, which is held. Forces were brought under 0.025 eV/Å. The charges from −2 to +2 were tried. The screened hybrid is a single point on HSE06's structure. It is r²SCAN with a share of exact exchange that follows the sheet's calculated screening, from 8% at short range to 100% at long range. Spin–orbit coupling is only in the values that name it, which are single points with any moment along the normal. Each listed charge's lowest state in the main cell was tested by our DFT code's search for lower electronic states. A charged cell is corrected to a lone defect by our own form of the dielectric-slab correction (after Komsa and others, Phys. Rev. X 4, 031044), with r²SCAN+rVV10's static polarisabilities and the far atoms' potentials.", "lab_check_and_known_error": "This kind missed its lab check for levels, sites and ionisation energies, and passed it for the type of doping. The levels were measured by tunnelling in Mo and W dichalcogenides on substrates, while these sheets are free, and are themselves uncertain by 0.1 to 0.35 eV. With spin–orbit shifts added, HSE06's one-electron levels missed 21 measured depths by 0.30 eV on average (14% of the gap, against a mark of 10%), mostly by being shallower, and ordered 87% of clearly different pairs rightly. Its charge transition levels missed 12 by 0.29 eV (15%), the screened hybrid's by 0.27 (14%), and both ordered only 55% rightly. HSE06 had the measured type of doping in 24 of 26 cases, and the site, shape or spin in 10 of 14, some of them measured on thicker crystals, and two hosts' ionisation energies missed by 3% on average. Before doubtful measurements were set aside those were 25 of 29, 10 of 15 and, for three hosts, 6%. No formation energy was checked against a measurement. In r²SCAN+rVV10, and mostly in Mo and W dichalcogenides, a cell about twice as large moved formation energies and levels by 0.02 eV on average (under 1% of the mean energy or gap), though a shallow carrier's can move by 0.2. In that functional VASP repeated 49 formation energies to 0.02 eV on average (0.7% of their mean size), and 99 levels to under 0.01 eV (0.3% of the gap). In 59 cases from across this kind, a search with three times the starts found an HSE06 state that was over 0.1 eV lower (4% of a typical gap) at 10 of 195 charges, by up to 0.85 eV, though at none in a Mo or W dichalcogenide.", "definitions": "A defect counts as named while its guests stay near their sites and no other atom leaves its own by most of a bond. Other defects of the same atoms, such as swaps, weren't searched in full. Charge transition levels are thermodynamic, between the lowest shapes and spins found at each charge, and include the weakly screened energy of charging a sheet in vacuum. Of the band gaps, only the screened hybrid's and G₀W₀'s have that energy too, so a level just beyond another method's edge (a negative depth) can be inside a free sheet's gap. The screened hybrid's depths can be a few tenths of an eV too large, as its gap is mostly wider than G₀W₀'s and lacks spin–orbit coupling. A substrate or a dielectric would narrow the gap, and make donors and acceptors shallower. A carrier spreads over the cell if its mean weight on the outer half of the atoms is over 60% of that on all. A charge that is only such a carrier isn't counted, and a method that doesn't hold a charge has no value for its levels. A defect that is positive at mid-gap acts as a donor, and one that is negative as an acceptor, while a neutral one may still be a deep trap. There two charges are given where a level lies within 0.1 eV, and a neutral defect's spread carrier counts as given up. The screening length is 2π times the in-plane polarisability. One-electron levels are Kohn–Sham eigenvalues above that method's valence band, aligned by the far atoms with no charge correction. They're among the ten bands on either side of the last filled one, less those that spread over the cell. Without spin or spin–orbit coupling each holds two electrons. HSE06's solid reservoirs have r²SCAN+rVV10's cells, which are scaled to its own minimum unless they hold layers, chains or molecules. In a limit that is rich in one of the host's elements, the monolayer sets the other's, and no further compound is considered. A method in which the monolayer is unstable against its elements has no such limits. Heights count from the bent sheet, and nearest atoms are in Å from the defect's middle, with z along the normal. Moments are Hirshfeld's. A small v is a vacancy.", "notes": ["Te_Se(-2) fits the model of its charge poorly, so its correction is less sure.", "At the charge +2, r²SCAN+rVV10 didn't hold a further hole at the defect.", "At the charge +1, HSE06 didn't hold a further hole at the defect.", "At the charge -1, HSE06 didn't hold a further electron at the defect.", "In the screened hybrid the charge -2 isn't listed as stable, since it's the lowest only at Fermi levels where the perfect sheet itself traps carriers, or within 0.05 eV of those."], "host_values": {"lattice_constants_Å": {"HSE06": [3.798, 4.605], "r²SCAN+rVV10": [3.765, 4.633], "rev-vdW-DF2": [3.96, 4.285]}, "bonds_in_HSE06_Å": {"Ge–Se": [2.52, 2.57]}, "band_gap_eV": {"HSE06": 1.91, "screened hybrid": 2.65, "r²SCAN+rVV10": 1.61, "rev-vdW-DF2": 1.19, "r²SCAN+rVV10 with spin–orbit coupling": 1.57, "G₀W₀ from r²SCAN, on HSE06's structure": 2.65}, "valence_band_from_the_vacuum_eV": {"HSE06": -5.12, "screened hybrid": -5.51, "r²SCAN+rVV10": -4.99, "rev-vdW-DF2": -4.71, "r²SCAN+rVV10 with spin–orbit coupling": -4.97}, "static_screening_length_in_r²SCAN+rVV10_Å": 46.0, "carriers_trapped_by_the_perfect_sheet": {"about": "In the same cells and methods, the sheet with no defect was searched for a pair of holes or of electrons that traps itself, from joined atoms and broken bonds, and in HSE06 for a single carrier, from a few distortions. A positive depth means that they are lower trapped than in the band, and a negative one that the state is metastable. No barrier to trapping was calculated, and none of this was checked against a measurement.", "states": [{"carriers": "an electron", "structure_in_HSE06": "No bond is made or broken. The largest moment is 0.23 μB, on Ge.", "transition": "(0/-1)", "below_the_conduction_band_eV": {"HSE06": -0.34, "screened hybrid": 0.04}}, {"carriers": "two electrons", "structure_in_HSE06": "Of the host's atoms, these have drawn together: Ge–Ge from 3.94 to 2.61 Å, Ge–Se from 3.45 to 2.61 Å and Ge–Se from 3.45 to 2.74 Å. Of the host's atoms, these have drawn apart: Ge–Se from 2.57 to 3.12 Å, Ge–Se from 2.57 to 3.16 Å and Ge–Se from 2.57 to 3.47 Å. The sheet bends by 0.3 Å across the cell.", "transition": "(0/-2)", "below_the_conduction_band_eV": {"HSE06": -0.17, "screened hybrid": 0.22, "r²SCAN+rVV10": -0.33}}]}, "formation_energy_eV_per_formula_unit": {"HSE06": -0.36, "r²SCAN+rVV10": -0.17, "rev-vdW-DF2": -0.29}}, "formation_energy_when_neutral_eV": {"from solid Te (P3_121) and solid Se (P3_121)": {"HSE06": 0.42, "r²SCAN+rVV10": 0.47, "rev-vdW-DF2": 0.41}, "on the two limits": "They are lower bounds, since a guest's own compounds with the host's elements may form first, which can raise them by several eV.", "Ge-rich, with Te from solid Te (P3_121)": {"HSE06": 0.06, "r²SCAN+rVV10": 0.3, "rev-vdW-DF2": 0.11}, "Se-rich, with Te from solid Te (P3_121)": {"HSE06": 0.42, "r²SCAN+rVV10": 0.47, "rev-vdW-DF2": 0.41}}, "charge_with_the_Fermi_level_at_mid_gap": {"HSE06": "0", "screened hybrid": "0", "r²SCAN+rVV10": "0", "rev-vdW-DF2": "0"}, "charges_stable_within_the_gap": {"HSE06": [0], "screened hybrid": [0]}, "charge_transition_levels": [{"transition": "(0/-2)", "from_the_vacuum_eV": {"HSE06": -2.94, "screened hybrid": -2.95, "r²SCAN+rVV10": -2.96, "rev-vdW-DF2": -2.97, "r²SCAN+rVV10 with spin–orbit coupling": -2.96}, "above_the_valence_band_eV": {"HSE06": 2.18, "screened hybrid": 2.57, "r²SCAN+rVV10": 2.03, "rev-vdW-DF2": 1.74, "r²SCAN+rVV10 with spin–orbit coupling": 2.01}, "below_the_conduction_band_eV": {"HSE06": -0.27, "screened hybrid": 0.09, "r²SCAN+rVV10": -0.42, "rev-vdW-DF2": -0.55, "r²SCAN+rVV10 with spin–orbit coupling": -0.44}, "notes_on_the_results": {"caution": ["In HSE06 and the screened hybrid the perfect sheet's own level for trapped electrons is deeper than this one or within 0.2 eV of it, so in this step the defect holds them little better, if at all."]}}], "agreement_of_the_methods": "HSE06, r²SCAN+rVV10 and rev-vdW-DF2 agree on the sign of the formation energy from the elements, and span 0.06 eV, or 13% of the largest. HSE06, screened hybrid, r²SCAN+rVV10 and rev-vdW-DF2 agree on its charge at mid-gap. From the vacuum, the 4 functionals' (0/-2) levels span 0.03 eV, or 2% of HSE06's gap.", "states": [{"charge": 0, "method": "HSE06", "net_spin_μB": 0, "structure": "One Te lies 0.31 Å outwards and 0.07 Å sideways from a site of Se, with 3 Ge at 2.73 and 2.77 (×2) Å.", "Bader_charges_e": ["Te -0.48"], "one_electron_levels_in_the_gap_eV": {"HSE06": [], "r²SCAN+rVV10 with spin–orbit coupling": []}, "nearest_atoms": ["Te 0.00 0.00 1.59", "Ge 0.00 -0.50 -1.10", "Ge 2.04 1.86 1.46", "Ge -2.04 1.86 1.46", "Ge 1.92 -2.82 1.33", "Ge -1.92 -2.82 1.33", "Se 1.90 2.35 -1.01", "Se -1.90 2.35 -1.01", "Se -1.91 -2.22 -1.11", "Se 1.91 -2.22 -1.11", "Se 3.86 0.06 1.27", "Se -3.86 0.06 1.28"]}, {"charge": -2, "method": "HSE06", "net_spin_μB": 0, "structure": "One Te lies 0.07 Å inwards and 0.12 Å sideways from a site of Se, with 3 Ge at 2.73 Å. Of the host's atoms, these have drawn together: Ge–Ge from 3.80 to 2.57 Å. Of the host's atoms, these have drawn apart: Ge–Se from 2.57 to 3.49 Å and Ge–Se from 2.57 to 3.51 Å. The sheet bends by 0.3 Å across the cell.", "Bader_charges_e": ["Te -0.48"], "one_electron_levels_in_the_gap_eV": {"HSE06": ["0.79: filled, 74% on Ge, 24% on Se"], "r²SCAN+rVV10 with spin–orbit coupling": ["0.83 (×2): filled"]}, "charge_correction_eV": 2.26, "nearest_atoms": ["Te 0.00 0.00 0.86", "Ge -2.09 1.76 1.01", "Ge 1.94 1.89 1.19", "Ge 0.52 -0.44 -1.79", "Ge 1.85 -2.82 0.85", "Ge -2.04 -2.84 0.98", "Se 3.63 0.10 0.63", "Se -3.91 -0.03 0.80", "Se 1.81 2.66 -1.23", "Se -2.00 2.49 -1.39"]}], "lowest_neutral_shapes_of_the_search": [{"method": "r²SCAN+rVV10, roughly, in the small cell", "above_the_lowest_eV": 0.0, "net_spin_μB": 0, "structure": "One Te lies 0.33 Å outwards and 0.08 Å sideways from a site of Se, with 3 Ge at 2.75 Å."}, {"method": "r²SCAN+rVV10, roughly, in the small cell", "above_the_lowest_eV": 0.85, "net_spin_μB": 0, "structure": "One Ge lies 0.84 Å inwards and 1.38 Å sideways from a site of Se, with 2 Se at 2.50 Å, 1 Te at 2.52 Å and 1 Ge at 2.59 Å. From it, that site's other neighbours are 1 Ge at 4.01 Å. One Te lies 1.33 Å outwards and 0.85 Å sideways from a site of Se, with 2 Ge at 2.52 and 2.69 Å. A site of Ge is empty, and around it Se–Se is 3.80 Å, against 3.78 Å in the perfect sheet. Those two sites are 2.57 Å apart. The sheet bends by 0.3 Å across the cell."}, {"method": "r²SCAN+rVV10, roughly, in the small cell", "above_the_lowest_eV": 1.17, "net_spin_μB": 0, "structure": "One Ge lies 1.74 Å inwards and 0.92 Å sideways from a site of Ge, with 2 Se at 2.41 and 2.55 Å, 2 Ge at 2.67 Å and 1 Te at 2.74 Å. One Te lies 0.21 Å outwards and 0.07 Å sideways from a site of Se, with 3 Ge at 2.74 (×2) and 2.80 Å. Those two sites are 2.56 Å apart."}], "run_times": ["r²SCAN+rVV10 single point in our DFT code (48 atoms): 20 s on 4 vCPUs (AMD EPYC).", "r²SCAN+rVV10 rough relaxations of the search, up to eight in turn, in our DFT code, 18 runs (48 atoms): 33 to 1,491 s each on 4 vCPUs (AMD EPYC, AMD EPYC 9755, Intel Xeon).", "relaxations with a learned potential, and not DFT (48 atoms): 5 s on one shared H100.", "r²SCAN+rVV10 single point in our DFT code, 4 runs (100 atoms): 39 to 89 s each on 16 vCPUs (AMD EPYC, AMD EPYC 9755).", "r²SCAN+rVV10 relaxation in our DFT code, 10 runs (100 atoms): 152 to 514 s each on 16 vCPUs (AMD EPYC 9755, Intel Xeon 6975P-C).", "HSE06 single point in our DFT code (100 atoms): 10 s on one H200.", "HSE06 relaxation in our DFT code, 6 runs (100 atoms): 12 to 27 s each on one H100.", "HSE06 search for a lower electronic state in our DFT code, 2 runs (100 atoms): 35 to 37 s each on one H100.", "r²SCAN+rVV10 search for a lower electronic state in our DFT code, 2 runs (100 atoms): 247 to 291 s each on 16 vCPUs (AMD EPYC 9755, Intel Xeon 6975P-C).", "screened hybrid single point in our DFT code (100 atoms): 30 s on one H200.", "screened hybrid single point with a search for a lower electronic state in our DFT code, 2 runs (100 atoms): 44 to 50 s each on one H100.", "rev-vdW-DF2 single point in our DFT code (100 atoms): 35 s on 16 vCPUs (AMD EPYC).", "rev-vdW-DF2 relaxation with a search for a lower electronic state in our DFT code, 2 runs (100 atoms): 156 to 165 s each on 16 vCPUs (AMD EPYC 9755).", "r²SCAN+rVV10 spin–orbit single point in our DFT code (100 atoms): 13 s on one H200.", "r²SCAN+rVV10 spin–orbit single point with a search for a lower electronic state in our DFT code, 2 runs (100 atoms): 13 s each on one H100."]}